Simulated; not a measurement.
{"formula": "GaAlSb2", "space_group": "R3m", "property": "point defect", "of": {"defect": "Ga vacancy"}, "method": {"name": "r²SCAN+rVV10 supercell at one k-point, searched from several starting structures in PBEsol, corrected for its size, and set against HSE06's band edges", "program": "VASP 6.6.1, with our DFT code for the band edges and the permittivity, and pydefect 0.10.1 for the correction", "known_error": "This sort of defect wasn't checked systematically, but donors' levels deeper than 0.1 eV were 0.4 eV from measured ones on average, and anion vacancies' 0.6 eV; formation energies were 0.5 eV off for Schottky and Frenkel pairs, nearly all in halides, and a like calculation of neutral oxygen vacancies was 0.8 eV off."}, "notes": ["Charges from +1 to −3 were calculated, in a supercell of 48 atoms whose images lie 11.5 Å apart. There, at one mean-value k-point, away from Γ, VASP relaxed 24 defect structures with PBEsol, and then, with r²SCAN+rVV10, the best at each charge that the defect held. A relaxation stops, often at its first step in the second functional, once it is predicted to gain under 4 meV more in the first or 8 meV in the second, and that gain is counted. One that runs out of steps may have up to 50 meV left. The size correction (after Kumagai and Oba) uses a static permittivity of 13.6 to 13.8 by axis.", "At a charge of −1 or above, the vacancy's holes can bond the anions around it in many ways. So further starting structures brought those anions together, or moved one towards the empty site. The most promising new structures, if any, were also relaxed in r²SCAN+rVV10, and count where it finds them clearly lower. A still lower one isn't ruled out.", "The remaining notes are on the crystal's structure and ground state.", "Without spin–orbit coupling, a narrow gap in r²SCAN+rVV10 of a compound of Sb, Te, Hg or Tl can be too wide as well as too narrow.", "With spin–orbit coupling a gap in r²SCAN+rVV10 is usually too narrow, so it needn't be nearer the real one than the gap without."], "caution": "Some of these results are doubtful; see the notes after them.", "structure": {"cell": {"a": 4.338, "c": 21.234}, "sites": [["Ga", "3a", 0, 0, 0], ["Al", "3a", 0, 0, 0.4997], ["Sb", "3a", 0, 0, 0.1246], ["Sb", "3a", 0, 0, 0.6253]], "relaxed_in": "r²SCAN+rVV10", "starting_structure": "a calculated one from the Materials Project"}, "values": {"host_band_gap_eV": 1.05, "stable_charges": [0, -1, -2, -3], "transition_levels": [{"charges": "0/-1", "above_valence_band_eV": 0.03, "below_conduction_band_eV": 1.02, "kind": "shallow acceptor"}, {"charges": "-1/-2", "above_valence_band_eV": 0.49, "below_conduction_band_eV": 0.56}, {"charges": "-2/-3", "above_valence_band_eV": 0.72, "below_conduction_band_eV": 0.33}], "formation_energy_with_fermi_level_at_valence_band_top_eV": {"0": 2.55, "-1": 2.58, "-2": 3.06, "-3": 3.78}, "formation_energy_with_fermi_level_in_mid_gap_eV": 2.01, "growth_for_these_energies": {"favours_the_defect": "most", "chemical_potentials_from_elements_at_0_K_eV": {"Ga": -0.41}, "in_equilibrium_with": ["elemental Sb", "solid GaSb from the Materials Project"]}, "opposite_growth": {"chemical_potentials_from_elements_at_0_K_eV": {"Ga": 0.0}, "in_equilibrium_with": ["elemental Ga"], "adds_to_formation_energy_eV": 0.41}, "unpaired_electrons": {"-1": 0, "-2": 1, "-3": 0}}, "ground_state": {"method": "r²SCAN+rVV10", "program": "our DFT code", "energy_above_hull_meV_per_atom": 3, "magnetic_order": "none"}, "notes_on_the_results": {"notes": ["Aligned by the mean electrostatic potential, HSE06's valence-band top lies 0.17 eV below r²SCAN+rVV10's, and its conduction-band bottom 0.19 eV above r²SCAN+rVV10's, whose gap is 0.68 eV with the supercell's settings. These values leave out spin–orbit coupling, which narrows the ground state's gap by 0.21 eV. Unless it is said below, a deep level stays put while those edges move, so its depth changes by that edge's shift.", "The level (0/−1) is shallow: no deeper state of its hole was found by a search that began in PBEsol, and a hydrogen-like model with a calculated band mass of 0.35 free-electron masses binds it by roughly 0.025 eV. At a charge of −1 and −2 the hole has a wide orbital made of the band's own states, so that hole's energy is counted from the valence-band top, and moves with it from r²SCAN to HSE06.", "At a charge of −3, its 4 nearest Sb (at first 2.65 Å away) move about 0.3 Å inwards. At a charge of −2, with one unpaired electron and 33% of the atoms' spin on two Sb, its 4 nearest Sb (at first 2.65 Å away) move by 0.2 to 0.4 Å inwards. At a charge of −1, its 4 nearest Sb (at first 2.65 Å away) move by 0.2 to 0.4 Å inwards.", "These energies put the crystal 3 meV per atom above its competing phases of other formulas, which is within the functional's error, so it is taken as level with them, which narrows the chemical potentials' range or fixes them.", "The following capture's numbers are only for information, and aren't settled, since a carrier has a wide orbital, which so small a cell confines. At a charge of −1 the defect can capture an electron from the conduction-band bottom, which frees 0.56 eV. The atoms then move, by 1.7 amu^½ Å in mass-weighted distance, and give 0.05 eV to phonons, so the emission peaks at 0.51 eV. They relax too little within the cell for the phonons' energy to be told from noise, but by a classical estimate the band is 0.12 eV wide at half its height at 300 K. As it came, that energy is 27 meV, for a Huang–Rhys factor of 1.9, which is only for information. The two states' parabolas cross 1.3 eV up, which is the classical barrier to capture without light. Any error in HSE06's gap passes into these energies.", "With the Fermi level at the valence-band top, the formation energy is 3.50 eV at a charge of +1. By these runs that charge is never stable, and in a larger cell the defect may not keep it.", "The charge −2 is stable by only 0.12 eV, which is within this method's error, so it may not be stable at all."]}, "run_times": {"this_property": ["Our DFT code, r²SCAN single point, 2 runs (4 atoms): 5 s (108 k-points) and 8 s (392 k-points) on 4 vCPUs (AMD EPYC).", "Our DFT code, r²SCAN single point with band energies, 4 runs (4 atoms, 196 k-points): from 6 s (bands at 4 k-points) to 12 s (bands at 98 k-points) on 4 vCPUs, summing to 32 s.", "Our DFT code, HSE06 single point with band energies (4 atoms, 108 k-points, bands at 1 k-point): 20 s on 16 vCPUs (AMD EPYC).", "Our DFT code, r²SCAN DFPT Γ-point phonons, permittivity and Born charges with their ground state (4 atoms, 392 k-points, further k-points of its own for the field's response): 2.6 min on 4 vCPUs (Intel Xeon 6975P-C).", "pydefect, finite-size charge corrections, 27 runs: 2 to 4 s each on 4 vCPUs, summing to 68 s.", "Its runs, timed or not, include those on the perfect crystal, and any on an element, but not those behind its hull of competing phases."]}}